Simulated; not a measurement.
{"property": "segregation of a dopant, solute or vacancy to a planar fault", "host": "Os", "host_structure": "hcp", "fault": "I2 stacking fault on (0 0 0 1)", "guest": "Pt on a site of Os", "series": ["Guests on sites of Os at the I2 stacking fault on (0 0 0 1) in hcp Os"], "definition": "A segregation energy is that of the cell with the guest at a site, less that with it at the reference, 11.9 Å from the fault's middle. A negative one means that the fault binds the guest.", "method": "r²SCAN, with plane waves and PAW, in a fixed periodic cell of 144 sites, in which the faults lie 26 Å apart and the guest 9.5 Å from its images. The learned potential PET-MAD, which knows no charge, relaxed 15 starts, with the guest or its neighbours pushed off each site. r²SCAN relaxed every atom, from each ideal site, keeping each start's symmetry. The plane waves faded out smoothly about a cutoff of 570 eV, with Gaussian smearing of 0.2 eV, and energies are taken to zero width. It was relaxed on 4×4×1 k-points, and its energy is on 7×7×2. The DFT code's search for lower electronic states ran on each final structure, on the coarser mesh, and included magnetic ones. PBEsol and RPBE repeated the main sites as single points on r²SCAN's structures, at 330 and 330 eV. The structures were scaled by 0.997 for PBEsol and 1.010 for RPBE, which brings the pure host to that functional's own volume. There is no spin–orbit coupling, and no vibration or temperature. Neighbours are listed out to 3.26 Å, or to 1.22 times the nearest one's distance if that is more.", "known_errors": "No segregation energy has been checked directly. The changes that they imply in an intrinsic fault's energy missed their check against four measured alloys of Cu and Ag, with 5 to 10% of solute: all fell, as measured, but the median error was 75% (8 mJ/m²), and the three of Cu fell too far. Wider or longer cells, or denser k-meshes, moved the energies of ten substitutional solutes in nonmagnetic elemental metals by 0.005 eV (5%) on average, and at most by 0.02. Larger cells weren't tried in compounds. A search with three times the starts and no symmetry changed one of 13 cases drawn at random, none of them an interstitial, by over 0.01 eV. That was Ni in TiN, by 0.06, which can leave its site in several directions. A metal's expansion is an estimate, corrected by the finer mesh's stress and a guessed stiffness, and can differ by 0.05 Å from its relaxed structure's.", "doubts": ["Some of these results are doubtful; see the notes after them."], "segregation_energy_on_the_site_nearest_the_fault's_middle_eV": {"r2SCAN": -0.491, "PBEsol": -0.446, "RPBE": -0.451}, "agreement": "The methods agree on the sign. They span 0.045, or 10% of their mean size.", "sites": [{"height_ang": -1.13, "segregation_energy_eV": {"r2SCAN": -0.491, "PBEsol": -0.446, "RPBE": -0.451}, "r2SCAN": {"without_the_guest": {"stacking": "cubic", "neighbours_ang": "3 Os at 2.678, 6 Os at 2.738, 3 Os at 2.753", "bader_charge_e": -0.02}, "neighbours_ang": "3 Os at 2.716, 2 Os at 2.763, 1 Os at 2.771, 6 Os at 2.779", "move_off_the_site_ang": 0.03, "bader_charge_e": -0.47, "segregation_on_the_coarser_mesh_eV": -0.533}}, {"height_ang": -3.29, "segregation_energy_eV": {"r2SCAN": -0.06, "PBEsol": -0.051, "RPBE": -0.052}, "r2SCAN": {"without_the_guest": {"stacking": "hexagonal", "neighbours_ang": "3 Os at 2.661, 3 Os at 2.678, 6 Os at 2.738", "bader_charge_e": 0.02}, "neighbours_ang": "3 Os at 2.704, 3 Os at 2.729, 6 Os at 2.750", "move_off_the_site_ang": 0.01, "bader_charge_e": -0.46, "segregation_on_the_coarser_mesh_eV": -0.059}}, {"height_ang": -5.43, "segregation_energy_eV": {"r2SCAN": 0.048}, "r2SCAN": {"without_the_guest": {"stacking": "hexagonal", "neighbours_ang": "3 Os at 2.661, 3 Os at 2.684, 6 Os at 2.738", "bader_charge_e": 0.0}, "neighbours_ang": "3 Os at 2.690, 3 Os at 2.705, 6 Os at 2.757", "move_off_the_site_ang": 0.01, "bader_charge_e": -0.47, "segregation_on_the_coarser_mesh_eV": 0.047}}, {"height_ang": -9.76, "segregation_energy_eV": {"r2SCAN": -0.031}, "r2SCAN": {"without_the_guest": {"stacking": "hexagonal", "neighbours_ang": "6 Os at 2.675, 6 Os at 2.738", "bader_charge_e": 0.0}, "neighbours_ang": "6 Os at 2.705, 6 Os at 2.753", "move_off_the_site_ang": 0.0, "bader_charge_e": -0.47, "segregation_on_the_coarser_mesh_eV": -0.03}}, {"height_ang": -11.91, "role": "the reference", "stands_at_eV": 0.0, "r2SCAN": {"without_the_guest": {"stacking": "hexagonal", "neighbours_ang": "3 Os at 2.673, 3 Os at 2.678, 6 Os at 2.738", "bader_charge_e": 0.0}, "neighbours_ang": "6 Os at 2.703, 6 Os at 2.756", "move_off_the_site_ang": 0.0, "bader_charge_e": -0.47}}], "change_in_the_fault's_energy_for_each_percent_of_those_sites_mJ_per_m2": {"about": "It's an estimate for dilute guests spread at random, with no segregation. One part sums the energies on the 6 atomic planes of Os nearest the fault, and is uncertain by about 4.6, from the reference alone. The other is from the fault's own stress, as each per cent changes the lattice by +0.025%, taken as alike along all axes.", "r2SCAN": -23.5, "its_parts": {"from_the_sites": -24.8, "from_the_lattice": 1.3}}, "relaxation_volume_at_the_reference_from_the_cell's_pressure_r2SCAN_ang3": 1.0, "clean_fault_r2SCAN": {"energy_mJ_per_m2": 810, "expansion_along_the_normal_ang": 0.08, "volume_for_each_site_ang3": 14.06}, "perfect_crystal_r2SCAN": {"space_group": "P6_3/mmc (194)", "unstrained_cell_to_which_the_indices_refer": {"a_ang": 2.738, "b_ang": 2.738, "c_ang": 4.318, "alpha": 90.0, "beta": 90.0, "gamma": 120.0}, "bulk_modulus_at_fixed_shape_and_sites_GPa": 427}, "structures_r2SCAN": {"about": "The atoms are those nearest the guest, in Å from it, with z along the fault's normal.", "cell_ang": [[8.214, -4.743, 0.0], [0.0, 9.485, 0.0], [-1.369, -0.79, 25.987]], "at_a_height_of_-1.13_ang": ["Pt 0.000 0.000 0.000", "Os -1.367 -0.790 -2.207", "Os 0.005 1.586 -2.206", "Os 1.376 -0.789 -2.206", "Os 0.008 -1.600 2.253", "Os -1.382 0.807 2.253", "Os 1.398 0.807 2.252", "Os 1.379 2.412 -0.025", "Os 2.778 -0.011 -0.025", "Os 1.399 -2.399 -0.025", "Os -1.378 2.412 -0.025", "Os -1.400 -2.402 -0.025", "Os -2.780 -0.012 -0.025", "Os 0.004 -3.149 -2.185", "Os -2.725 1.579 -2.185", "Os 2.736 1.579 -2.185", "Os -2.720 -1.571 2.220", "Os 2.737 -1.571 2.219", "Os 0.008 3.156 2.219", "Os 0.004 0.002 -4.339", "Os -1.366 -0.789 4.390", "Os 0.003 1.583 4.389", "Os 1.372 -0.789 4.389", "Os -1.365 3.957 -2.195", "Os 2.744 -3.161 -2.195", "Os -1.355 -3.941 2.232", "Os -4.090 0.796 2.232", "Os 4.115 -0.788 -2.195", "Os 1.375 3.957 -2.195", "Os 1.372 -3.941 2.232"], "at_the_reference": ["Pt 0.000 0.000 0.000", "Os 1.375 0.794 2.186", "Os -0.001 -1.588 2.186", "Os -1.375 0.793 2.186", "Os 0.000 -1.587 -2.188", "Os -1.375 0.794 -2.188", "Os 1.376 0.794 -2.188", "Os -1.373 -2.389 0.002", "Os -2.755 0.005 0.002", "Os 1.383 2.384 0.002", "Os 2.756 0.006 0.002", "Os 1.373 -2.389 0.002", "Os -1.382 2.384 0.002", "Os 2.735 -1.579 2.155", "Os 0.000 3.159 2.155", "Os -2.736 -1.580 2.155", "Os -2.736 -1.580 -2.156", "Os 2.736 -1.579 -2.156", "Os 0.000 3.159 -2.156", "Os 0.002 0.001 -4.321", "Os 0.000 0.000 4.324", "Os -1.371 -3.957 2.161", "Os 1.369 -3.956 2.161", "Os 1.370 -3.956 -2.163", "Os -4.112 0.791 2.161", "Os -2.742 3.164 2.161", "Os -2.741 3.165 -2.163", "Os 2.742 3.165 -2.163", "Os 4.112 0.792 -2.163", "Os 0.000 -4.742 0.002"]}, "notes_on_the_results": {"doubts": ["The two farthest sites differ by 0.031 eV, or 6% of the largest energy near the fault, so the reference is that uncertain."]}, "run_times": ["r²SCAN relaxation of the perfect crystal, in the DFT code (2 atoms): 24 s on 8 vCPUs (AMD EPYC).", "r²SCAN relaxation of a fault, with single points of it and of the perfect crystal, in the DFT code (12 atoms): 602 s on 16 vCPUs (AMD EPYC 9755).", "a search of a guest's sites and forms on the learned potential PET-MAD (144 atoms): 85 s on 16 vCPUs (AMD EPYC).", "r²SCAN runs of the wide cell without a guest, in the DFT code, 2 runs (144 atoms): 200 to 1,464 s each on 16 vCPUs (AMD EPYC, AMD EPYC 9755).", "r²SCAN relaxation and single point of a guest at one site, in the DFT code, 5 runs (144 atoms): 71 to 75 s each on one H100.", "PBEsol search for the perfect crystal's volume, in the DFT code (2 atoms): 12 s on 8 vCPUs (AMD EPYC).", "PBEsol single points on r²SCAN's structures, in the DFT code, 3 runs (144 atoms): 979 to 2,482 s each on 16 vCPUs (AMD EPYC 9755, Intel Xeon).", "RPBE search for the perfect crystal's volume, in the DFT code (2 atoms): 15 s on 8 vCPUs (AMD EPYC).", "RPBE single points on r²SCAN's structures, in the DFT code, 3 runs (144 atoms): 1,261 to 3,237 s each on 16 vCPUs (AMD EPYC 9755, Intel Xeon)."]}